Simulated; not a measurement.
{"property": "capture of carriers at a defect's level", "host": "Hf₀.₅Zr₀.₅O₂ in hafnia's polar orthorhombic form, with Hf and Zr in alternate (001) planes", "formula": "HfZrO4", "space_group": "Pc", "defect": "C on a site of O next to Ti on a site of Hf", "symbol": "C_O–Ti_Hf", "level": "(0/-1)", "lies_on": "site 2 of O's 4 kinds (2 Hf and 1 Zr at a mean 2.11 Å in the crystal)", "method": "Every value is calculated by DFT, and not measured, in our plane-wave PAW DFT code. Each is under its method's name: the screened hybrid HSE06; DD-r²SCAN, which is r²SCAN with a share of 1/ε∞ = 0.205 of unscreened exact exchange; the middle-range hybrid HISS; or plain r²SCAN, whose gap is too narrow. The cell has 144 sites, on r²SCAN's lattice, with one mean-value k-point and smooth cutoffs centred on 510 eV (HSE06 and HISS) and 540 eV (DD-r²SCAN and r²SCAN). Each charge's start came from a search of many sites, shapes and spins in r²SCAN and HSE06, on an earlier build. HSE06 relaxed those starts. To find two states that a downhill path joins, one charge's structure is then given the other charge and relaxed. Each method relaxed both states at those spins, and followed each along the line through the minima, with closed shells kept unpolarised. Lower electronic states were searched for at both minima's structures, and not at the other points. The points take a looser SCF tolerance than the default, which moved a test's energy by under 0.2 meV. Where the carrier leaves its orbital on the defect, the difference of the two curves is extended as a straight line. Levels have Kumagai and Oba's correction (Phys. Rev. B 89, 195205), and count from that method's own band edges. The ions beyond the cell are added, as a second vibration that a point charge displaces, to the relaxation energies, Huang–Rhys factors, light, barriers and cross-sections. Cross-sections follow Alkauskas, Yan and Van de Walle (Phys. Rev. B 90, 075202), on each method's anharmonic curves. All take HSE06's electron–phonon coupling with the bands within 26 meV of the edge, uncorrected for the cell's charge, and a point charge's Sommerfeld factor at HSE06's harmonic mean mass. That analysis is by our own code. There is no spin–orbit coupling, dispersion term, vibrational entropy or narrowing of the gap by vibrations.", "lab_check": {"result": "This kind missed most of the marks that were set before it was compared with measurements. Only its levels passed. The figures are HSE06's, mostly for Si, Ge and GaN, and no gate oxide or silicon nitride was checked.", "levels": "Passed in HSE06 and DD-r²SCAN, and missed in the other two. 55 of 57 were found, and missed by 0.13 eV on average (10% of the gap), and by up to 0.67. DD-r²SCAN's missed by 0.13, HISS's by 0.18 and r²SCAN's by 0.28. Differences within a host missed by 0.14 eV, which is 90% of their mean size, though those over 0.2 eV had the right sign in 93% of pairs. The only three in oxides (Ga₂O₃ and ZnO) were all about 0.4 eV too shallow (34 to 71% of their depth). HSE06's gaps of GaN and AlN are 8% too narrow, and the other hybrids' 5 to 16% too wide. Oxides' gaps may be further off.", "relaxation_energies": "Missed. 20 were too large by 0.17 eV on average (53% of the measured mean), as an offset and not a factor, and the other hybrids' were larger still. In GaN about 0.07 eV of that comes from how the measured ones are defined. Changes within a host were good to 28%, and those over 0.1 eV had the right sign in 96% of pairs. Ten phonon energies were 37% too low, largely as they leave out the ions beyond the cell.", "light": "Missed. All 16 energies were too low, by 0.45 eV on average (17%; DD-r²SCAN's missed by 12% and HISS's by 11%) and by up to 1.3 in ZnO, though changes over 0.2 eV within a host all had the right sign. Ten widths in GaN were within 11% on average, but their order was unreliable.", "cross_sections": "Missed badly. 30 of 44 got a value. The 16 that release under three times their relaxation energy were off by a median factor of 10, and by up to 10⁵. The other 14 were off by a median factor of about 6,000, and by up to 10¹⁰ or more, nearly all too low, as were all 7 at attractive centres.", "barriers": "Missed. The cross-sections' own had a value for only 11, which missed by 0.02 eV on average, or as much as their size. Of the 16 classical barriers on the curves, 8 were under 0.1 eV, and the rest were 0.12 to 2.3 eV. So a high barrier or a small cross-section here doesn't show that the real capture is slow."}, "known_error": "A random sample, of 69 levels of 25 defects, was repeated in HSE06 in a cell about twice as large, at one k-point. In gaps over 2 eV the levels moved by 0.3% of the gap on average, the relaxation energies by 1.5% of their mean and the barriers by 5% of theirs. In narrower gaps those were 1.3%, 7% and 27%, the last mostly in a few cases. Cross-sections typically moved under twofold, but at worst by over 10⁵ (in Ge). By the later, fuller set of those repeats, about one in nine distances between the minima, and one in seven Huang–Rhys factors, moved by 10% or more. Searching 26 crossings in all coordinates changed their barriers by about 20% of their mean, and lowered 5 by over 0.1 eV. In a small cell, VASP's HSE06 repeated 172 sums of the two relaxation energies to 0.3% of their mean in the wider gaps, and to 0.5% in the narrower. In one more it ended in another electronic state, and was 55% higher. A barrier that rests on an extended curve is rough. Searching 61 defects again, with three times the random moves, found a lower state at 7 of their 183 stable charges (4%).", "definitions": "Q is the mass-weighted distance along the straight line from the higher charge's minimum (x = 0) to the lower's (x = 1). A charge's relaxation energy is its energy at the other's structure above its own minimum. Its phonon energy is from the cell's curvature along Q about that minimum, and its Huang–Rhys factor counts the phonons in its relaxation. A barrier on the curves is the least classical energy at which the two states meet, with the carrier at its band's edge. Tunnelling or a crossing off the line can make a real activation energy far lower, and a repulsive centre's field adds to it. Marcus's is (released − λ)²/4λ, for the mean relaxation energy λ, where the two are within twofold. A capture is inverted if it releases more than the final charge's relaxation energy. Light's energies are vertical ones, between the level and that band's edge. They're given where they lie in the gap and both charges keep the carrier on the defect, and don't show that it glows. A width is at half height, for a Gaussian. It takes one vibration along the line for all those in the cell, and so is narrower than they would give wherever soft and stiff ones both take part. A cross-section is for direct capture by many phonons alone, into one final structure, and is the coefficient over √(3kT/m), with the density-of-states mass. It leaves out capture through excited or hydrogen-like states, other vibrations, Auger capture and light, so a real one can be far larger. The carrier is taken to be in its band, though many oxides trap holes by themselves. A host's atom between the sites, with an empty site beside it, has sometimes just swung aside by about 1 Å, with its bonds whole. A small v is a vacancy.", "notes_with_values_in_HSE06_unless_they_name_another_method": ["In this host HSE06 traps a hole with no defect, about 0.35 eV from its band's edge. So a defect binds one only by as much as its level is deeper than that.", "Some of these results are doubtful; see the notes after them."], "band_gap_eV": {"HSE06": 5.62, "DD-r²SCAN": 6.33, "HISS": 6.49, "r²SCAN": 4.47}, "level_above_valence_band_eV": {"HSE06": 4.21, "DD-r²SCAN": 4.52, "HISS": 4.52, "r²SCAN": 3.71}, "distance_between_the_minima_u½Å": {"HSE06": 2.23, "DD-r²SCAN": 2.18, "HISS": 2.36, "r²SCAN": 1.86}, "longest_move_of_an_atom_Å": {"HSE06": 0.18, "DD-r²SCAN": 0.18, "HISS": 0.2, "r²SCAN": 0.15}, "part_of_each_relaxation_energy_from_ions_beyond_the_cell_eV": 0.29, "states": [{"charge": 0, "net_spin_μB": 0, "structure_in_HSE06": "One C lies 0.58 Å from a 3-fold site of O, with 1 O at 1.49 Å, 1 Ti at 1.97 Å, 1 Hf at 2.25 Å and 2 Zr at 2.32 to 2.78 Å. One Ti lies 0.31 Å from a 7-fold site of Hf, with 6 O at 1.96 to 2.36 Å and 1 C at 1.97 Å. Those two atoms are 1.97 Å apart. Of the host's other atoms, these have drawn apart: Hf–O from 2.14 to 2.87 Å.", "relaxation_energy_eV": {"HSE06": 0.94, "DD-r²SCAN": 0.97, "HISS": 1.05, "r²SCAN": 0.81}, "phonon_energy_meV": {"HSE06": 35, "DD-r²SCAN": 36, "HISS": 36, "r²SCAN": 36}, "Huang_Rhys_factor": {"HSE06": 22.0, "DD-r²SCAN": 22.0, "HISS": 25.0, "r²SCAN": 18.0}}, {"charge": -1, "net_spin_μB": 1, "structure_in_HSE06": "One C lies 0.66 Å from a 3-fold site of O, with 1 O at 1.49 Å, 1 Ti at 2.13 Å, 2 Zr at 2.17 to 2.55 Å and 1 Hf at 2.21 Å. One Ti lies on a 7-fold site of Hf, with 6 O at 2.02 to 2.29 Å and 1 C at 2.13 Å. Those two atoms are 2.13 Å apart. Of the host's other atoms, these have drawn apart: Hf–O from 2.14 to 2.80 Å.", "relaxation_energy_eV": {"HSE06": 0.94, "DD-r²SCAN": 0.96, "HISS": 1.05, "r²SCAN": 0.74}, "phonon_energy_meV": {"HSE06": 33, "DD-r²SCAN": 35, "HISS": 34, "r²SCAN": 35}, "Huang_Rhys_factor": {"HSE06": 23.0, "DD-r²SCAN": 23.0, "HISS": 26.0, "r²SCAN": 17.0}}], "electron_capture": {"reaction": "C_O–Ti_Hf(0) + e⁻ → C_O–Ti_Hf(-1)", "centre": "neutral", "energy_released_eV": {"HSE06": 1.41, "DD-r²SCAN": 1.81, "HISS": 1.97, "r²SCAN": 0.76}, "barrier_on_the_curves_eV": {"HSE06": 0.07, "r²SCAN": 0.0}, "Marcus's_barrier_eV": {"HSE06": 0.06, "DD-r²SCAN": 0.19, "HISS": 0.2, "r²SCAN": 0.0}, "emitted_light_eV": {"HSE06": 0.47, "DD-r²SCAN": 0.85, "HISS": 0.93}, "its_width_at_0_K_eV": {"DD-r²SCAN": 0.51, "HISS": 0.52}, "absorbed_light_that_frees_the_carrier_eV": {"HSE06": 2.35, "DD-r²SCAN": 2.78, "HISS": 3.02, "r²SCAN": 1.57}, "doubts_on_the_cross_section": "With the coupling at C_O–Ti_Hf(0) instead, HSE06 gives 4.6e-16 cm². A value over 2.4e-14 cm² passes what s-wave scattering allows at 300 K, so it only shows that the capture is very fast.", "direct_multiphonon_cross_section_at_300_K_cm²": {"HSE06": 1e-14, "DD-r²SCAN": 4.1e-16, "HISS": 2.8e-16, "r²SCAN": 3.7e-14}, "its_range_among_the_hybrids_in_decades": 1.6, "in_HSE06": {"coupling_eV_per_u½Å": 0.056, "coupling_taken_at": "C_O–Ti_Hf(-1)", "Sommerfeld_factor_at_300_K": 1.0, "coefficient_at_300_K_cm³_per_s": 8.8e-08, "cross_section_cm²": {"150 K": 1e-14, "450 K": 1.1e-14}, "its_activation_energy_near_300_K_eV": 0.0}}, "hole_capture": {"reaction": "C_O–Ti_Hf(-1) + h⁺ → C_O–Ti_Hf(0)", "centre": "attractive", "energy_released_eV": {"HSE06": 4.21, "DD-r²SCAN": 4.52, "HISS": 4.52, "r²SCAN": 3.71}, "barrier_on_the_curves_eV": {"HSE06": "over 2.5", "DD-r²SCAN": "over 2.5", "HISS": "over 2.5", "r²SCAN": "over 2.5"}, "Marcus's_barrier_eV": {"HSE06": "over 2.5", "DD-r²SCAN": "over 2.5", "HISS": "over 2.5", "r²SCAN": "over 2.5"}, "emitted_light_eV": {"HSE06": 3.26, "DD-r²SCAN": 3.55, "HISS": 3.47, "r²SCAN": 2.9}, "its_width_at_0_K_eV": {"HSE06": 0.49, "DD-r²SCAN": 0.5, "HISS": 0.51, "r²SCAN": 0.48}, "absorbed_light_that_frees_the_carrier_eV": {"HSE06": 5.14, "DD-r²SCAN": 5.48, "HISS": 5.57, "r²SCAN": 4.45}, "doubts_on_the_cross_section": "In HSE06 the capture releases over three times its relaxation energy, where one vibration gives far too little, and other routes usually take over. An attractive centre often captures much faster through its hydrogen-like states.", "direct_multiphonon_cross_section_at_300_K_cm²": {"HSE06": "under 1e-24", "DD-r²SCAN": "under 1e-24", "HISS": "under 1e-24", "r²SCAN": "under 1e-24"}, "in_HSE06": {"coupling_eV_per_u½Å": 0.0051, "coupling_taken_at": "C_O–Ti_Hf(0)", "Sommerfeld_factor_at_300_K": 9.0}}, "agreement_between_methods": {"the_level_lies": {"in the gap's upper half": "HSE06, DD-r²SCAN, HISS and r²SCAN"}, "the_lower_barrier_on_the_curves_is": {"the electron's": "HSE06, DD-r²SCAN, HISS and r²SCAN"}, "the_electron's_capture_is": {"inverted": "HSE06, DD-r²SCAN, HISS and r²SCAN"}, "the_hole's_capture_is": {"inverted": "HSE06, DD-r²SCAN, HISS and r²SCAN"}, "range_of_λ_among_the_hybrids_as_percent_of_its_mean": 11}, "atoms_in_HSE06": {"orbital_that_takes_the_carrier": "By Löwdin's projections at x = 0.5 and one k-point, which can make like atoms differ, it has 84% on Ti1 (mostly d), and 0% on the half of the atoms that is furthest from the defect.", "bonds_and_near_distances_that_change_most_Å_from_0_to_-1": ["Zr2–C1 2.776 → 2.555", "Zr1–O8 2.478 → 2.687", "C1–Ti1 1.973 → 2.133", "Zr1–C1 2.318 → 2.167", "O2–Ti1 1.958 → 2.069", "O3–Ti1 2.008 → 2.089"], "columns": "atom | place at x = 0, in Å from the defect's middle | move to x = 1, in Å | moments at x = 0 and 1, in μB | Bader charges likewise", "nearest_atoms": ["C1 | 0.55 -0.74 -0.36 | -0.02 -0.13 -0.12 | 0.00 0.01 | -0.87 -0.97", "Ti1 | -0.55 0.74 0.36 | -0.05 -0.04 0.06 | 0.00 0.86 | 2.22 1.98", "O1 | -0.91 -1.07 -0.37 | -0.01 -0.08 0.04 | 0.00 0.01 | -1.21 -1.24", "O2 | 0.42 1.90 -0.88 | 0.02 0.02 0.00 | 0.00 0.02 | -1.35 -1.39", "O3 | 0.60 1.82 1.60 | 0.01 0.05 0.05 | 0.00 0.02 | -1.36 -1.38", "O4 | -2.01 1.45 1.64 | -0.04 0.04 0.02 | 0.00 0.02 | -1.36 -1.37", "O5 | -2.17 1.43 -0.90 | -0.05 0.04 -0.01 | 0.00 0.01 | -1.37 -1.38", "Hf1 | 1.98 -2.31 0.38 | -0.01 0.00 0.00 | 0.00 0.01 | 2.68 2.66", "Zr1 | 1.54 0.39 -2.13 | -0.08 -0.07 0.09 | 0.00 0.01 | 2.63 2.56", "O6 | -0.18 -0.47 2.35 | 0.04 -0.03 -0.04 | 0.00 0.00 | -1.32 -1.34", "O7 | 0.40 -3.36 -0.91 | -0.03 -0.08 0.00 | 0.00 0.00 | -1.38 -1.37", "Zr2 | -0.87 -2.26 -2.20 | 0.04 0.02 0.04 | 0.00 0.00 | 2.72 2.69", "O8 | 3.29 1.49 -3.49 | 0.05 0.05 -0.04 | 0.00 0.00 | -1.38 -1.37"]}, "curves_in_HSE06": {"columns": "x | Q in u½Å | the cell's energy in eV above its own minimum, of C_O–Ti_Hf(0) | of C_O–Ti_Hf(-1). Brackets mark a point that the curve leaves out, as one charge's electrons are changing their state there or before it, and a dash one that wasn't obtained.", "points": ["-1.73 | -3.86 | 2.624 | –", "-1.31 | -2.92 | 1.422 | –", "-0.89 | -1.98 | 0.620 | (2.001)", "-0.45 | -1.01 | 0.152 | 1.375", "0.00 | 0.00 | 0.000 | 0.652", "0.25 | 0.56 | 0.044 | 0.367", "0.50 | 1.12 | 0.170 | 0.164", "0.75 | 1.67 | 0.376 | 0.041", "1.00 | 2.23 | 0.657 | 0.000", "1.46 | 3.26 | 1.372 | 0.145", "1.94 | 4.32 | 2.380 | 0.612", "2.40 | 5.36 | 3.664 | 1.415", "2.87 | 6.41 | 5.304 | 2.617"]}, "host_crystal": {"primitive_cell_Å": ["0.0000 5.0511 0.0000", "-0.0077 0.0000 5.0781", "5.2654 0.0000 -0.0080"], "supercell_matrix": [[-2, 1, -1], [1, -2, -1], [-1, -2, 1]], "nearest_image_Å": 12.5, "means_over_directions_in_r²SCAN": {"optical_permittivity": 4.88, "static_permittivity": 23.6, "mean_longitudinal_optical_phonon_meV": 83}, "masses_of_one_band_and_valley_in_HSE06": {"electron": {"density_of_states": 1.8, "harmonic_mean": 1.8}, "hole": {"density_of_states": 2.5, "harmonic_mean": 1.7}}}, "notes_on_the_results": {"notes_with_values_in_HSE06_unless_they_name_another_method": ["C_O–Ti_Hf(0) is never the lowest charge (a negative U), by at least 0.16 eV: +2 and -2 are equal at 3.31 eV from the valence band's edge, though their lowest states and its own aren't all on one kind of site.", "This C_O–Ti_Hf(-1) lies 0.75 eV above the lowest that was found at that charge, and so is metastable. The level between the two charges' lowest states is at 3.46 eV from the valence band's edge.", "C_O–Ti_Hf(-1) is never the lowest charge (a negative U), by at least 0.31 eV: +2 and -2 are equal at 3.31 eV from the valence band's edge, though their lowest states and its own aren't all on one kind of site."]}, "run_times": ["HSE06 relaxation and search for lower electronic states in our DFT code, 4 runs (144 atoms): 30 to 170 s each on one H100.", "HSE06 in our DFT code: both charges' relaxations, the points of both curves, and the searches for lower electronic states (144 atoms): 240 s on one H100.", "HSE06 relaxation of the perfect supercell, and band edges in the primitive cell, in our DFT code (144 atoms): 24 s on one H200.", "HSE06 electron–phonon couplings with the band edges in our DFT code (144 atoms): 179 s on one H100.", "DD-r²SCAN in our DFT code: both charges' relaxations, the points of both curves, and the searches for lower electronic states (144 atoms): 304 s on one H100.", "DD-r²SCAN relaxation of the perfect supercell, and band edges in the primitive cell, in our DFT code (144 atoms): 24 s on one H200.", "HISS in our DFT code: both charges' relaxations, the points of both curves, and the searches for lower electronic states (144 atoms): 389 s on one H100.", "HISS relaxation of the perfect supercell, and band edges in the primitive cell, in our DFT code (144 atoms): 34 s on one H200.", "r²SCAN in our DFT code: both charges' relaxations, the points of both curves, and the searches for lower electronic states (144 atoms): 932 s on 32 vCPUs (Intel Xeon 6975P-C).", "r²SCAN relaxation of the perfect supercell, and band edges in the primitive cell, in our DFT code (144 atoms): 17 s on 32 vCPUs (AMD EPYC)."]}